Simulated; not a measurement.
{"formula": "Mn2FeNbO6", "space_group": "R3", "property": "band gap and magnetic moments under pressure", "method": {"name": "r²SCAN+U (U = 1.7 eV on Mn and 2.5 eV on Fe), from cells of slightly less and more volume with the shape and atoms relaxed, at 0 K", "program": "dft", "known_error": "In our tests of r²SCAN on nine mostly stiff crystals without moments, the gap's dE/d ln V was on average 1.0 eV from the measured one and its dE/dP 7 meV per GPa, though a soft crystal's error per GPa can be many times that, and those tests say nothing of a magnet's slopes."}, "notes": ["The remaining notes are on the crystal's structure and ground state.", "A non-collinear magnetic order, of which none was calculated, may be lower.", "In our tests on oxides, the gap in r²SCAN with a U missed measured ones by 0.5 eV on average, and was about as often too wide as too narrow.", "r²SCAN+U can choose the wrong magnetic order, or give one to a crystal that really has none."], "caution": "Some of these results are doubtful; see the notes after them.", "values": {"gap_slope_with_pressure_meV_per_GPa": -2.4, "gap_slope_with_log_volume_eV": 0.4, "least_direct_gap_slope_with_log_volume_eV": null, "log_moment_slope_with_log_volume": 0.12, "hydrostatic_bulk_modulus_GPa": 164}, "structure": {"cell": {"a": 5.263, "c": 13.979}, "sites": [["Mn", "3a", 0, 0, 0], ["Mn", "3a", 0, 0, 0.4939], ["Fe", "3a", 0, 0, 0.719], ["Nb", "3a", 0, 0, 0.2156], ["O", "9b", 0.0491, 0.3416, 0.2804], ["O", "9b", 0.0529, 0.7011, 0.7816]], "relaxed_in": "r²SCAN+U (U = 1.7 eV on Mn and 2.5 eV on Fe)", "starting_structure": "a calculated one from the Materials Project"}, "ground_state": {"method": "r²SCAN+U", "program": "dft", "energy_above_hull_meV_per_atom": 36, "band_gap_eV": 1.85, "magnetic_order": "antiferromagnetic"}, "notes_on_the_results": {"notes": ["With 2% less and more volume (steps of 0.02 in ln V), and the shape and atoms relaxed, in the same magnetic order, the pressure changes by +3.49 and −3.08 GPa, which is a bulk modulus of 164 GPa. Each 1% of volume changes a by 0.25% and c by 0.49%.", "The r²SCAN+U gap changes by −6 meV when squeezed and by +10 meV when stretched, so dE/d ln V is 0.40 eV and dE/dP is −2.4 meV per GPa.", "The least direct gap changes by −13 meV when squeezed and by +21 meV when stretched. Those make no single slope. The squeezed side alone gives a dE/d ln V of 0.64 eV and the stretched side 1.06, and neither counts as a result.", "The integral of the spin density's size, which is 1.42 μB per atom, changes by −0.25% when squeezed and by +0.23% when stretched, so d ln m/d ln V is 0.12.", "A slope of under 1 eV in the volume is within the method's error, so even its sign is unsure."]}, "run_times": {"this_property": ["r²SCAN+U relaxation in a fixed cell, 5 runs (20 atoms, 196 k-points, spin-polarised): from 35 s (2 steps) to 59 s (5 steps) on 16 vCPUs (AMD EPYC), summing to 3.7 min.", "r²SCAN+U single point with band energies, 3 runs (20 atoms, 196 k-points, bands at 30 k-points, spin-polarised): 22 to 24 s each on 16 vCPUs (AMD EPYC), summing to 69 s.", "Together these used 78 vCPU-minutes."]}}